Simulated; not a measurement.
{"formula": "W2Mn3Si", "space_group": "P6_3/mmc", "property": "Bader charges", "method": {"name": "r²SCAN, with Bader's analysis of the density", "program": "our DFT code", "known_error": "In our tests on over 100 crystals, our DFT code's and VASP's mean charges of an element differed by 0.01 e in the median, and by about 0.3 e at most, in perchlorates, where our DFT code's match a calculation with all the electrons."}, "notes": ["A Bader charge is not an oxidation state: in a salt it's usually smaller, and in an alloy it also counts how the atoms share the space.", "Our own script averages the atoms' charges, and gives any maximum of the density on a bond between two like atoms of a non-metal or metalloid to those atoms.", "Electrons between the atoms, as in an electride, count as an atom's unless the density has a maximum there.", "The values leave out spin–orbit coupling.", "The remaining notes are on the crystal's structure and ground state.", "r²SCAN can give a metal moments that are too large, or that the real one lacks, and can choose the wrong order."], "values": {"mean_charges_e": {"W": 0.26, "Mn": 0.0, "Si": -0.53}, "mean_basin_volumes_Å3": {"W": 15.7, "Mn": 10.6, "Si": 12.9}}, "structure": {"cell": {"a": 4.759, "c": 7.762}, "sites": [["W", "4f", "1/3", "2/3", 0.0624], ["Mn", "6h", 0.8294, 0.6588, 0.25], ["Si", "2a", 0, 0, 0]], "relaxed_in": "r²SCAN", "starting_structure": "a calculated one from the Materials Project"}, "ground_state": {"method": "r²SCAN", "program": "our DFT code", "energy_above_hull_meV_per_atom": 48, "magnetic_order": "antiferromagnetic"}, "run_times": {"this_property": ["Our DFT code, r²SCAN single point with Bader charges (12 atoms, 847 k-points, spin-polarised): 35 s on 16 vCPUs (AMD EPYC)."]}}